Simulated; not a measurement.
{"formula": "V2Te9", "space_group": "C2/c", "property": "surface energy and band edges", "of": {"face": "(1 1 -1)", "termination": "Te, with Te at 0.69 Å and Te at 1.04 Å beneath it as cut"}, "method": {"name": "r²SCAN+rVV10 on a slab", "program": "dft", "known_error": "Magnets with a gap are untested, and on ten faces of other crystals ionisation energies were on average 0.8 eV too low in r²SCAN and 0.4 eV off in HSE06, and up to 1.7 and 1.1 too low."}, "notes": ["The slab was started in the crystal's magnetic order, and no other was tried at the face.", "Layers, chains or molecules can stay where the learned potential left them, with forces under the limit, so the outer atoms' moves are unsure.", "The moments are sizes, for each element's outermost atoms, however deep those lie. Each is within a sphere whose radius is about 0.4 of its atom's shortest bond, so a change in that bond at the face changes the value by that alone.", "The cut breaks no bond between nearest neighbours.", "The slab's atoms weren't shaken in DFT, so any distortion that orders the orbitals at the face may have been missed. In our tests with a U on six faces whose ions have a choice of orbitals, shaking lowered two surface energies, by 12 and 23%.", "The slab is bare and stoichiometric. A learned potential (PET-OMat) chose its cut and starting positions, from which r²SCAN+rVV10 relaxed it, with its middle held. A reconstruction may have been missed.", "The values leave out spin–orbit coupling.", "The remaining notes are on the crystal's structure and ground state.", "Without a U, the gap in r²SCAN+rVV10 of a compound with moments on an open d shell can be several times too narrow.", "r²SCAN+rVV10 can choose the wrong magnetic order, or give one to a crystal that really has none."], "caution": "Some of these results are doubtful; see the notes after them.", "values": {"surface_energy_J_per_m2": 0.19, "ionisation_energy_eV": 4.67, "electron_affinity_eV": 4.22, "gap_at_face_eV": 0.45, "tensile_surface_stress_averaged_over_directions_N_per_m": 0.2, "outer_atoms_move_out_from_slab_middle_A": {"Te": 0.02}, "moment_within_spheres_of_topmost_atoms_μB": {"V": 1.48}, "their_moment_within_spheres_in_the_crystal_μB": {"V": 1.52}}, "structure": {"cell": {"a": 11.591, "b": 13.479, "c": 8.926, "beta": 93.46}, "sites": [["V", "8f", 0.1244, 0.2348, 0.4126], ["Te", "4e", 0, 0.086, 0.25], ["Te", "8f", 0.0648, 0.1515, 0.9484], ["Te", "8f", 0.1009, 0.3202, 0.1185], ["Te", "8f", 0.1637, 0.3362, 0.684], ["Te", "8f", 0.2469, 0.4163, 0.4386]], "relaxed_in": "r²SCAN+rVV10", "starting_structure": "a guess, made by putting other elements into another crystal's structure, and relaxing or resizing it with learned potentials", "slab": {"atoms": 132, "thickness_A": 19.2, "surface_cell": {"a": 14.2, "b": 16.17, "gamma": 108.7}}}, "ground_state": {"method": "r²SCAN+rVV10", "program": "dft", "energy_above_hull_meV_per_atom": 89, "magnetic_order": "antiferromagnetic"}, "notes_on_the_results": {"notes": ["Those differ slightly, which adds to the error of any difference between the runs, and can by itself fail a check.", "HSE06 wasn't run on this slab, and so gives no band edges, but it gives the crystal a gap of 0.81 eV."]}, "run_times": {"this_property": ["The learned potential PET-OMat, first guess at the structure, which DFT may not use (44 atoms): 12 s on 4 vCPUs (AMD EPYC).", "The learned potential PET-OMat, screening and relaxations of candidate slabs, 3 runs (at most 96 atoms): from 2.2 min (1 face) to 4.1 min (7 faces) on 16 vCPUs, summing to 9.6 min.", "r²SCAN+rVV10 relaxation in a fixed cell, 5 runs (spin-polarised, cell with vacuum): from 64 s (44 atoms, 6 k-points, 5 steps) to 14 min (132 atoms, 6 k-points, 7 steps) on 16 vCPUs (AMD EPYC), summing to 28 min.", "r²SCAN+rVV10 relaxation in a fixed cell (132 atoms, 4 k-points, spin-polarised, cell with vacuum, 6 steps): 4.7 min on 32 vCPUs (AMD EPYC).", "r²SCAN+rVV10 single point, 10 runs (spin-polarised): from 31 s (44 atoms, 4 k-points, cell with vacuum) to 6.7 min (132 atoms, 8 k-points, cell with vacuum) on 16 vCPUs, summing to 27 min.", "r²SCAN+rVV10 single point with band energies, 5 runs (spin-polarised): from 21 s (44 atoms, 6 k-points, bands at 1 k-point) to 21 min (132 atoms, 8 k-points, bands at 17 k-points, cell with vacuum) on 16 vCPUs (AMD EPYC), summing to 44 min.", "HSE06 single point with band energies (44 atoms, 4 k-points, bands at 3 k-points, spin-polarised): 3.1 min on 32 vCPUs (AMD EPYC).", "PBEsol+U single point, 6 runs (44 atoms, 2 k-points, spin-polarised): 27 to 37 s each on 4 vCPUs (AMD EPYC), summing to 3.4 min.", "PBEsol+U search for the lowest filling of the orbitals (44 atoms, 2 k-points, spin-polarised, light settings): 52 s on 4 vCPUs (AMD EPYC).", "HSE06 single point (44 atoms, 4 k-points, spin-polarised): 22 min on 32 vCPUs (AMD EPYC).", "HSE06 single point (44 atoms, 4 k-points, spin-polarised, cell with vacuum): 5.2 min on 16 vCPUs (AMD EPYC).", "Together these used 46 vCPU-hours.", "These runs were for 3 cuts of its faces together."]}}